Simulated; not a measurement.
{"subject": "β-Ga₂O₃ with Ti on 1.67% of the Ga sites (6.3×10²⁰ cm⁻³)", "series": ["Dopants on 1.67% of the Ga sites of β-Ga₂O₃ (6.3×10²⁰ cm⁻³)", "Ti on Ga in β-Ga₂O₃"], "host": {"name": "β-Ga₂O₃", "space_group": "C2/m", "conventional_vectors_ang": {"a": [12.256, 0.0, 0.005], "b": [0.0, 3.04, 0.0], "c": [-1.389, 0.0, 5.641]}, "about": "Its lattice was relaxed beforehand in our DFT code, with r²SCAN.", "conduction_edge_at": "Γ", "valence_edge_at": "a point 0.70 Å⁻¹ from Γ"}, "cell": {"about": "One neutral dopant in a periodic cell with the undoped lattice, so the dopants form an ordered array, all of them substitutional, with no pairs, clusters or compensating defects. It doesn't show whether so much can be dissolved, or how much of it would be active in a real sample. In particular, one neutral dopant can't form a negative DX centre by taking another's electron.", "formula": "Ga59O90Ti", "nearest_dopants_apart_ang": 12.1, "vectors_ang": [[7.517, 7.599, -5.638], [7.517, -7.599, -5.638], [-10.868, 0.0, -5.646]]}, "structure": {"method": "r²SCAN in VASP 6.6.1 (our patched build), on a k-mesh of 3×3×3, through Γ, with our own optimiser. PBEsol first relaxed 12 starts with no symmetry in a cell of 60 atoms: the dopant on each of the 2 distinct sites, and on the best one or two, with its neighbours moved out or in, with a bond broken in either of two ways, and shaken. r²SCAN then relaxed the lowest few there, each with the symmetry that it nearly had, and the best once more with no symmetry and a bond stretched. The lowest, and up to three others that might be lower at this concentration, were then relaxed in this cell. A form with less symmetry is taken only if it's lower by about 0.03 eV. In r²SCAN, a dopant whose valence differs from the replaced atom's began with a moment, and unless one is given lost it, or was lower without it. A hybrid's own relaxation, which wasn't run, might trap a carrier that this leaves free.", "site": "Ga 4i, beside 6 O", "point_group": "m", "keeps_the_site's_symmetry": true, "dopant's_move_ang": 0.02, "bonds_ang": ["O 1.955", "O 1.993", "O 1.993", "O 2.049", "O 2.132", "O 2.132"], "the_replaced_atom's_bonds_ang": ["O 1.938", "O 1.945", "O 1.945", "O 2.012", "O 2.073", "O 2.073"], "atoms_near_the_dopant_ang": ["Ti 0.000 0.000 0.000", "O 1.928 0.000 0.323", "O -0.378 1.573 1.164", "O -0.378 -1.573 1.164", "O -1.923 0.000 -0.709", "O 0.149 -1.581 -1.423", "O 0.149 1.581 -1.423", "Ga -0.012 3.068 -0.022", "Ga -0.012 -3.068 -0.022", "Ga -1.741 -1.534 -2.115", "Ga -1.741 1.534 -2.115", "Ga 0.094 1.532 2.936", "Ga 0.094 -1.532 2.936", "Ga -3.260 0.000 0.602", "Ga 2.922 -1.537 0.611", "Ga 2.922 1.537 0.611", "O 1.088 0.000 3.189", "Ga 1.482 -1.528 -2.727", "Ga 1.481 1.528 -2.727", "O 2.469 0.000 -2.424", "O -1.368 0.000 -3.254", "O 1.902 3.042 0.323", "O 1.902 -3.042 0.323", "O -2.757 0.000 2.370", "O -1.914 3.048 -0.712", "O -1.914 -3.048 -0.712"]}, "bands": {"method": "Each method is a self-consistent run in VASP 6.6.1 (our patched build) on the structure above, with a Gaussian smearing of 0.08 eV and no spin–orbit coupling. Our own script unfolds its orbitals by projecting them on the host's Bloch states. A doped cell's band edge is where most of the weight of the host's edge state has gone, so the dopant's own states may lie in the gap beyond it. Where the dopant splits degenerate states, an edge or valley is the mean of those that fold onto one k-point of the cell. Changes are from the same cell with no dopant, and an edge's own shift is against the mean potential at the cores of the host's atoms beyond the dopant's neighbours. A share on an atom is that of the weight within all the atoms' spheres. Carriers count as free where over half of their orbital (or 35%, if that gives a whole number of them) lies on the host's few states nearest the edge, or nearly all on its nearest dozen, and the edge itself holds some. Two filled orbitals that share one such state evenly count as one. The plane waves reach 430 eV, with the PAW files Ga_d_GW, O_GW and Ti_sv. The undoped host's Fermi surface for that many carriers comes from fine k-meshes of its primitive cell, in the same method, at 0 K, and gives the rigid bands' values. The unfolded band's shift and slope at one pair of k-points then give the values with the dopant, and those with the same carriers in a uniform background in its place. Those points lie away from the array's Bragg planes, on HSE06's surface for the nearest of 0.5, 1, 2 or 3 carriers in the cell. An ordered array also slows an orbital just by mixing in the host's states that it folds nearby, as a random alloy wouldn't. So the slope is divided by that which the same mixture of up to 14 of the nearest would have in the rigid bands. The Fermi level and the edges keep the array's repulsion between those states, except among nearly level ones, whose mean is taken. The optical mass is ne²/ε₀ωp², with ωp unscreened, so a measured plasma edge lies lower by about √ε∞. It has no enhancement by phonons. None of these functionals has the carriers' dynamical screening, which narrows a real doped crystal's gap, and only the hybrid has part of their exchange. The absorption edge is the lowest vertical transition that the carriers don't block, whether or not it's allowed, with no excitons or band tails. The band that holds no carriers is taken to shift as its edge does. The array folds host states near the conduction edge onto each other, and the dopant's self-consistent potential mixes them. The scattering potential is the root-mean-square matrix element between those that first become nearly level, about 0.92 eV from the edge and 0.56 Å⁻¹ apart, times the cell's volume. Where a second band is nearly level at the same wavevector, the mean includes the element with it too, which may be zero by symmetry. In the Born approximation the rate of scattering between them goes as its square. It isn't a mobility, and says nothing of scattering between other states. It's left out where the dopant mixes them strongly with further levels. Levels are from the doped cell's valence edge, and their ranges are over the k-points that were run. The dopant's own are the states with over a quarter of their weight on it, within the energies that were looked at.", "known_error": "The masses missed our check against measured plasma energies: for 10 pairs of host and dopant, HSE06's median error was 32%, and the meta-GGAs' 19 to 34%. In HSE06, Mo in In₂O₃ got no mass, and counts as a miss. P in Ge was within 1%, Sn in In₂O₃ about 10% too light, C in GaAs 45% too heavy, and Nb in SrTiO₃ 65% too light. Two labs' masses for Al in ZnO themselves differ by a factor of 1.8. The rise of the absorption edge, or of the Fermi level over the valence edge, missed our check: for 10 donors in oxides and GaN, HSE06's was always above the measured one, by a median of 0.24 eV, or 82%, and the meta-GGAs' by 0.23 to 0.29 eV. It had the right order in 39 of the 41 pairs of one lab's samples that differ by over 0.05 eV. The gap's narrowing by carriers missed our check: for Si in β-Ga₂O₃ and Zn in GaAs, HSE06 gave only about 12% of that inferred from measurements, and the meta-GGAs about 5%. Which of a dopant's carriers are bound, and its own levels, weren't checked against measurements, and one dopant in a cell can't be a mixture of charge states. Mo on 6.25% of In₂O₃'s In sites has no free electrons here in HSE06, though measured Mo-doped films have 2 to 5×10²⁰ cm⁻³. In our tests on F in ZnO and Al in Si, a cutoff of 620 eV with finer grids moved the meta-GGAs' change of gap, Fermi level and mass by at most 1%. For Al in 54 atoms of Si, a finer k-mesh moved HSE06's by 3%, 1% and under 1%. The array's shape matters. For 147 dopants in two shapes of cell, scaled to one concentration, r²SCAN's change of gap differed by a median of 0.012 eV (28% of it), and for one in ten by over 0.04 eV, or more than its own size. Between two shapes of cell, for 120 donors and acceptors in r²SCAN, the dopant's effect on the Fermi level differed by a median of 0.006 eV (2% of its depth), and for one in ten by over 0.04 eV (9%). Its effect on the mass differed by under 4% of the mass for nine in ten. ", "r²SCAN, a meta-GGA": {"k_mesh": "3×3×3, through Γ", "spin": "It was started with a moment, and the array's moments are all parallel. An edge's level is the two spins' mean.", "outcome": "States that aren't host-like lie at the Fermi level and pin it, so each dopant gives about 0.19 free electrons to the host's conduction band, or 1.2×10²⁰ cm⁻³. That is our estimate of what the band holds once it has one Fermi level with those states, whose own levels are held fixed. The run's coarse k-mesh counts 0.11. It's more sensitive still to the dopant's bonds, which are r²SCAN's in every method. ", "moment_bohr_magnetons": {"in_the_dopant's_sphere": 0.78, "in_its_neighbours'": -0.03}, "undoped_gap_eV": 2.964, "gap_change_eV": 0.058, "conduction_edge": {"shift_eV": 0.047, "weight_kept_percent": 98, "on_the_dopant_percent": 0.6, "minority_spin_over_majority_eV": 0.006}, "valence_edge": {"shift_eV": -0.011, "weight_kept_percent": 100, "on_the_dopant_percent": 0.0, "minority_spin_over_majority_eV": 0.0}, "free_electrons": {"with_the_dopant": {"fermi_level_above_the_conduction_edge_eV": 0.312, "fermi_level_above_the_valence_edge_eV": 3.334, "absorption_edge's_rise_eV": 0.369}, "undoped_with_rigid_bands": {"fermi_level_above_the_conduction_edge_eV": 0.317, "absorption_edge's_rise_eV": 0.317, "optical_mass_in_electron_masses": 0.304, "optical_mass_by_axis": {"along a": 0.308, "along b": 0.308, "normal to a and b": 0.296}, "unscreened_plasma_energy_eV": 0.739, "states_at_the_fermi_level_per_eV_cm3": 6.2e+20}, "rigid_bands'_change_with_spin_orbit_coupling": {"fermi_level's_depth_eV": 0.0, "optical_mass_percent": 0}}, "conduction_band_at_the_level_that_0.5_electrons_for_each_dopant_would_reach": {"slope_over_the_undoped_band's": 0.98, "with_only_the_seven_nearest_put_down_to_the_array": 0.98, "with_the_array's_own_slowing": 0.97, "weight_kept_percent": 98, "on_the_dopant_percent": 0.9, "mostly_in_its_shell": "d", "on_the_replaced_atom_when_undoped_percent": 0.9}, "scattering_potential_for_electrons_eV_ang3": 34.0, "dopant's_own_levels": [{"shell": "d", "lies": "in the conduction band", "spin": "majority", "mean_eV": 3.32, "range_eV": [3.32, 3.33], "filled_percent": 89, "on_the_dopant_percent": 88}, {"shell": "d", "lies": "in the conduction band", "spin": "majority", "mean_eV": 4.42, "range_eV": [4.28, 4.54], "filled_percent": 0, "on_the_dopant_percent": 77}, {"shell": "d", "lies": "in the conduction band", "spin": "minority", "mean_eV": 4.95, "range_eV": [4.76, 5.07], "filled_percent": 0, "on_the_dopant_percent": 72}, {"shell": "d", "lies": "in the conduction band", "spin": "minority", "mean_eV": 5.69, "range_eV": [5.64, 5.8], "filled_percent": 0, "on_the_dopant_percent": 60}], "energies_looked_at_eV": [-1.2, 6.5], "notes": ["The sampled k-points lie too far beyond this Fermi surface to give a mass with the dopant."]}, "TASK, a meta-GGA made for band gaps": {"k_mesh": "3×3×3, through Γ", "spin": "It was started with a moment, and the array's moments are all parallel. An edge's level is the two spins' mean.", "outcome": "It gives no free carriers.", "moment_bohr_magnetons": {"cell": 0.98, "in_the_dopant's_sphere": 0.92, "in_its_neighbours'": -0.1}, "undoped_gap_eV": 4.06, "gap_change_eV": 0.058, "conduction_edge": {"shift_eV": 0.052, "weight_kept_percent": 95, "on_the_dopant_percent": 1.8, "minority_spin_over_majority_eV": 0.003}, "valence_edge": {"shift_eV": -0.006, "weight_kept_percent": 100, "on_the_dopant_percent": 0.0, "minority_spin_over_majority_eV": -0.003}, "gap_between_the_cell's_filled_and_empty_bands_at_the_k_points_run_eV": 0.165, "conduction_band_at_the_level_that_one_electron_for_each_dopant_would_reach": {"slope_over_the_undoped_band's": 0.97, "with_only_the_seven_nearest_put_down_to_the_array": 0.97, "with_the_array's_own_slowing": 0.97, "weight_kept_percent": 96, "on_the_dopant_percent": 1.7, "mostly_in_its_shell": "d", "on_the_replaced_atom_when_undoped_percent": 0.9}, "scattering_potential_for_electrons_eV_ang3": 45.0, "impurity_bands_in_the_gap": [{"spin": "majority", "mean_eV": 3.95, "range_eV": [3.95, 3.95], "filled_percent": 98, "on_the_dopant_percent": 89, "on_its_neighbours_percent": 5, "can_hold_electrons": 1}], "dopant's_own_levels": [{"shell": "d", "lies": "in the gap", "spin": "majority", "mean_eV": 3.95, "range_eV": [3.95, 3.95], "filled_percent": 98, "on_the_dopant_percent": 89}, {"shell": "d", "lies": "in the conduction band", "spin": "majority", "mean_eV": 5.09, "range_eV": [5.0, 5.17], "filled_percent": 0, "on_the_dopant_percent": 87}, {"shell": "d", "lies": "in the conduction band", "spin": "minority", "mean_eV": 6.04, "range_eV": [5.93, 6.21], "filled_percent": 0, "on_the_dopant_percent": 75}, {"shell": "d", "lies": "in the conduction band", "spin": "minority", "mean_eV": 6.77, "range_eV": [6.7, 6.88], "filled_percent": 0, "on_the_dopant_percent": 62}, {"shell": "d", "lies": "in the conduction band", "spin": "majority", "mean_eV": 7.02, "range_eV": [6.68, 7.53], "filled_percent": 0, "on_the_dopant_percent": 38}], "energies_looked_at_eV": [-1.2, 7.6], "notes": ["The cell's own gap is narrower than that between these edges, since other states lie between them."]}, "LAK, a meta-GGA made for gaps and bonding": {"k_mesh": "3×3×3, through Γ", "spin": "It was started with a moment, and the array's moments are all parallel. An edge's level is the two spins' mean.", "outcome": "States that aren't host-like lie at the Fermi level and pin it, so each dopant gives about 0.07 free electrons to the host's conduction band, or 4.4×10¹⁹ cm⁻³. That is our estimate of what the band holds once it has one Fermi level with those states, whose own levels are held fixed. The run's coarse k-mesh counts 0.07. It's more sensitive still to the dopant's bonds, which are r²SCAN's in every method. ", "moment_bohr_magnetons": {"cell": 0.93, "in_the_dopant's_sphere": 0.81, "in_its_neighbours'": -0.03}, "undoped_gap_eV": 3.245, "gap_change_eV": 0.055, "conduction_edge": {"shift_eV": 0.047, "weight_kept_percent": 95, "on_the_dopant_percent": 2.5, "minority_spin_over_majority_eV": 0.009}, "valence_edge": {"shift_eV": -0.009, "weight_kept_percent": 100, "on_the_dopant_percent": 0.0, "minority_spin_over_majority_eV": -0.001}, "free_electrons": {"with_the_dopant": {"fermi_level_above_the_conduction_edge_eV": 0.161, "fermi_level_above_the_valence_edge_eV": 3.462, "absorption_edge's_rise_eV": 0.217}, "undoped_with_rigid_bands": {"fermi_level_above_the_conduction_edge_eV": 0.164, "absorption_edge's_rise_eV": 0.164, "optical_mass_in_electron_masses": 0.29, "optical_mass_by_axis": {"along a": 0.293, "along b": 0.294, "normal to a and b": 0.285}, "unscreened_plasma_energy_eV": 0.459, "states_at_the_fermi_level_per_eV_cm3": 4.2e+20}}, "conduction_band_at_the_level_that_one_electron_for_each_dopant_would_reach": {"slope_over_the_undoped_band's": 0.98, "with_only_the_seven_nearest_put_down_to_the_array": 0.98, "with_the_array's_own_slowing": 0.98, "weight_kept_percent": 98, "on_the_dopant_percent": 0.6, "mostly_in_its_shell": "d", "on_the_replaced_atom_when_undoped_percent": 0.9}, "scattering_potential_for_electrons_eV_ang3": 37.0, "dopant's_own_levels": [{"shell": "d", "lies": "in the conduction band", "spin": "majority", "mean_eV": 3.43, "range_eV": [3.43, 3.44], "filled_percent": 93, "on_the_dopant_percent": 89}, {"shell": "d", "lies": "in the conduction band", "spin": "majority", "mean_eV": 4.72, "range_eV": [4.57, 4.92], "filled_percent": 0, "on_the_dopant_percent": 76}, {"shell": "d", "lies": "in the conduction band", "spin": "minority", "mean_eV": 5.31, "range_eV": [5.2, 5.4], "filled_percent": 0, "on_the_dopant_percent": 76}, {"shell": "d", "lies": "in the conduction band", "spin": "minority", "mean_eV": 6.02, "range_eV": [5.94, 6.1], "filled_percent": 0, "on_the_dopant_percent": 62}], "energies_looked_at_eV": [-1.2, 6.8], "notes": ["The sampled k-points lie too far beyond this Fermi surface to give a mass with the dopant."]}, "no_result": {"HSE06": "It wasn't run in this cell."}}, "run_times": ["PBEsol relaxation of a doped cell in VASP, 12 runs (60 atoms): 396 to 1,672 s each on 8 vCPUs (AMD EPYC, Intel Xeon).", "r²SCAN relaxation of a doped cell in VASP, 11 runs (60 to 150 atoms): 1,142 to 20,403 s each on 32 vCPUs (AMD EPYC, Intel Xeon).", "r²SCAN bands of the doped cell in VASP (150 atoms): 7,139 s on 32 vCPUs (AMD EPYC).", "r²SCAN bands of the undoped cell in VASP (150 atoms): 4,215 s on 32 vCPUs (AMD EPYC).", "TASK bands of the doped cell in VASP (150 atoms): 7,211 s on 32 vCPUs (AMD EPYC).", "TASK bands of the undoped cell in VASP (150 atoms): 3,076 s on 32 vCPUs (Intel Xeon).", "LAK bands of the doped cell in VASP (150 atoms): 6,533 s on 32 vCPUs (AMD EPYC).", "LAK bands of the undoped cell in VASP (150 atoms): 3,774 s on 32 vCPUs (AMD EPYC).", "r²SCAN stress of the doped cell in VASP (150 atoms): 17,280 s on 32 vCPUs (AMD EPYC).", "r²SCAN stress of the undoped cell in VASP (150 atoms): 4,655 s on 32 vCPUs (AMD EPYC)."]}